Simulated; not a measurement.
{"film": "amorphous In–Ga oxide (In:Ga = 1:1)", "defect": "one added H", "series": "Added H atoms in amorphous In–Ga oxide (In:Ga = 1:1), from site to site", "method": "Plane-wave PAW DFT in our DFT code, at the one k-point (¼, ¼, ¼) and at the film's own fixed lattice. r²SCAN found the structures, with the middle of a smooth cutoff at 330 eV in the searches and then at 540 eV. HSE06, DD-PBE0 and HISS are single points at those structures, at 510 eV. DD-PBE0 has 1/ε∞ = 0.275 of exact exchange, by the film's calculated ε∞, and HISS is a double range-separated hybrid. An even number of electrons was relaxed without spin, and then tested for a lower magnetic state in r²SCAN, but in the hybrids only at saddles with a narrow gap. \"HSE06, relaxed\" is no single point, but has each structure converged again in HSE06. At each charge DFT relaxed starting structures about the site, and for a full shell that stayed there a learned potential proposed more. The lowest form at the site was taken, which needn't be the lowest in the cell. Where hops were searched, it then settled, step by step, into any lower minimum that it reaches with its electrons kept, either over less than 0.2 eV or, if that minimum is no hop away, by a way no higher than its lowest hop. Values are for the settled form unless they say otherwise. H was searched throughout one sphere, of radius 3.5 Å about an O, so its forms lie at different places. At +1 it's a hydroxyl. At −1 it was searched as H⁻ on metal, and separately as a hydroxyl beside two electrons that metals trap within 4.2 Å of the H, and a level takes the lower of those in each method unless it says otherwise. That second search mostly began by drawing two metals together as the O between them made way. It had no learned potential, hops or settling, so how fast its form arises is unknown, and charge 0 wasn't started from it. A formation energy has the Fermi level at the conduction edge, counts O from ½O₂ and H from ½H₂ at rest, and has Kumagai and Oba's correction for a charge's images. A level (q/q′) is the Fermi level at which those charges tie. Levels are counted from the same method's conduction edge in the perfect cell, with its atoms at rest, so a negative one is in the gap and a positive one in the band. That edge is at Γ, from a 2×2×2 mesh. Electrons that spread over more than a quarter of the atoms are the band's, and give no value. Atoms' shares and charges, lengths and harmonic wavenumbers are r²SCAN's. A free energy adds the ideal gas and three modes for each atom that comes or goes, and no other change in the film's vibrations or edges. To see whether the glass itself had relaxed, each full shell's form was undone, with any missing O put back in the best of up to 25 holes. A form one hop away wasn't, and may include such a gain. It's the end of one of the lowest few hops, and others may end lower. In, Ga and Zn count as bonded to O within 2.65, 2.35 and 2.5 Å, and to H within 2.45, 2.2 and 2.25. A bond to O is broken or made if it passes that by 0.15 Å on both sides. Coordinates are in Å from the O, the vacant site, the H or the middle of two H.", "film's_making": "The film is modelled by 8 cubic, periodic and stoichiometric cells of 180 atoms, with no surface and no hydrogen of their own. A learned potential cooled each from a melt, at 10 K/ps from 1,900 to 700 K, at no pressure. r²SCAN relaxed the cells to zero pressure, though a cube keeps a shear stress of about 1 GPa, and aged them: it put a vacancy (neutral, and +2) or a proton at each O, or a hydride beside each metal atom, relaxed, undid that and relaxed again, and kept any form that was over 0.04 eV lower with no O–O or metal–metal bond. A wider search can still find lower ones. A sputtered or ALD film isn't made so, and its structure may differ.", "known_errors": "At 34 sites r²SCAN's search was repeated with twice the effort and another seed. Of their 60 forms, 49 kept their energy within 0.05 eV. Seven came out lower, by up to 0.4 eV (about 30% of r²SCAN's gap), and four higher, by up to 0.75. Forms in five compositions were relaxed again in cells eight times as large, in r²SCAN at the lower cutoff and with no new search. Some bare vacancies then gave their electrons to the band, and fell by 0.4 to 1.5 eV (30% of r²SCAN's gap or more), so the small cell can hold forms that a film wouldn't. They were all three neutral ones whose filled level lay within 0.3 eV of the conduction edge, three of 13 from there to 0.7, and seven of nine at +1 within 0.6, but none of 13 deeper forms. With electrons kept at the defect, 39 levels moved by 0.05 eV (root mean square; 4% of that gap), and 81 formation energies by 0.06, but 20 others, in which more than five atoms move over 0.5 Å, by 0.18 (15%). At the same structures, 16 r²SCAN levels differed in VASP by 0.04 eV, and 40 formation energies by 0.07 (root mean squares; 3 and 5% of the gap). From each method's conduction edge, 29 levels lay on average 0.57 eV higher in r²SCAN than in the RPA with G₀W₀'s edge, and 0.40 higher in HSE06 (19 and 14% of G₀W₀'s gap). DD-PBE0's and HISS's differed from the RPA's by 2 and 5% of it (root mean squares), though their gaps are 17% wider. Those tests were made before the hydroxyl was searched at −1. With about twice the starts its energy stayed within 0.05 eV at 17 of 24 sites, fell at six, by up to 0.3 eV (about 25% of r²SCAN's gap), and rose at one, by 0.4. A site then also starts from the whole cell's other minima, which lowered about one in eight, by a median of 0.3 eV and up to 1.2. Others may be missed by as much. In cells eight times as large, 20 forms with two electrons trapped beside one H were relaxed again too. Five of the nine whose filled level lay over r²SCAN's conduction edge or within 0.3 eV of it gave them to the band, but none of 11 deeper ones. With their electrons kept, their levels moved by 0.05 eV (root mean square; 3% of r²SCAN's gap). With the hydroxyl, 13 r²SCAN levels differed in VASP by 0.02 eV (2% of the gap), and 11 lay on average 0.57 eV over the RPA's, HSE06's 0.36 over, DD-PBE0's 0.04 under and HISS's 0.06 over (19, 12, 1 and 2% of G₀W₀'s gap). The correction for images puts its whole charge at the H, which by a model of two point charges lowers its level by about 0.02 eV.", "lab_check": "We found no measured thermodynamic level or formation energy of this defect in an amorphous film, so those and their trends with composition are unchecked. r²SCAN and HSE06 make H a shallow donor in crystalline ZnO, In₂O₃ and β-Ga₂O₃, as H or muonium is observed to be, while DD-PBE0 and HISS put its (+1/−1) level 0.3 eV under β-Ga₂O₃'s conduction edge. In dense amorphous InGaZnO₄ each method makes the lowest H⁺ stabler than the lowest H⁻ up to the conduction edge, in all eight cells, and in HSE06 no neutral atom was stable at any of 58 sites, as measured carriers and muons imply. A hydroxyl beside two trapped electrons, which was searched after that check, is stabler than the cell's lowest H⁺ at the edge in one of them in DD-PBE0 and HISS, and in none in r²SCAN or HSE06. With no bar set, H⁻'s filled level there (at the 50 or so sites where it stood out from the valence band) was on average 27% shallower in HSE06 than a measured state that grows with H but may be OH's, and 3 to 6% deeper in HISS and DD-PBE0. Five of hydrogen's harmonic wavenumbers in crystalline ZnO and In₂O₃ were 5.3% from measured ones in r²SCAN (root mean square, with the stretches' anharmonicity taken out), which just misses our bar of 5%. HSE06's gap of amorphous InGaZnO₄ is 21% under measured ones, and DD-PBE0's and HISS's are 8 to 9% over.", "cell": {"atoms": "In36 Ga36 O108", "side_Å": 13.31, "film's_density_g/cm³": 6.02}, "site": "cell 4, site 131, an O that was chosen at random, apart from its cell's others", "cell's_gap_eV": {"r²SCAN": 1.42, "HSE06": 2.5, "DD-PBE0": 3.45, "HISS": 3.5, "HSE06, relaxed": 2.54}, "calculated_static_permittivity_in_the_correction": 12.9, "charges": [{"charge": "+1", "starting_structures": "53, of which 7 went to another place or bonding", "hydrogen_is": "a hydroxyl", "hydrogen": [{"nearest_O_Å": 0.98, "next_O_Å": 1.89, "between_those_O_Å": 2.86, "nearest_O's_metals": "In at 2.26 Å (6 O), In at 2.28 Å (5 O), In at 2.33 Å (6 O)", "Bader_charge_e": 0.6}], "from_the_chosen_site_Å": 2.86, "film's_change": {"furthest_move": "In by 0.93 Å", "move_over_0.5_Å": "2 In", "bonds_broken": "4 In–O and 1 Ga–O", "bonds_made": "3 In–O"}, "atoms_within_3.5_Å_xyz": "H 0.00 0.00 0.00; O -0.62 -0.35 0.67; O 1.25 0.52 -1.32; O -1.46 -0.13 -2.21; In -2.25 -1.27 -0.64; In 0.90 -1.46 2.04; O 2.34 -0.07 1.42; Ga 2.57 0.99 -0.06; In -0.30 1.71 -2.16; In -1.99 1.04 1.80; O -0.40 2.43 2.22; O -0.43 3.23 -0.64; O -0.19 -2.78 -1.86; Ga 2.09 -0.53 -2.60; O 1.01 -3.19 0.80; Ga 0.63 3.26 0.91", "H's_wavenumbers_cm⁻¹": [3451, 1004, 849], "formation_energy_eV": {"r²SCAN": -0.75, "HSE06": -0.54, "DD-PBE0": -0.15, "HISS": -0.18, "HSE06, relaxed": -0.53}, "of_which_the_images'_correction_in_r²SCAN_eV": 0.1, "to_add_for_a_free_energy_eV": {"for its H, against 0.05 bar of H₂": {"100 °C": 0.45}}}, {"charge": "0", "searched_without": "any start from the hydroxyl beside trapped electrons, which with one electron may be a form too, and the lowest", "starting_structures": "2, of which 2 gave electrons to the conduction band", "no_form": "r²SCAN found none here, and the hybrids weren't tried."}, {"charge": "−1", "searched_as": "H⁻ on metal", "starting_structures": "45, of which 6 went to another place or bonding and 12 gave electrons to the conduction band", "hydrogen_is": "H on metal", "hydrogen": [{"nearest_O_Å": 2.526, "its_metals": "In at 1.83 Å (5 O)", "Bader_charge_e": -0.47}], "from_the_chosen_site_Å": 2.82, "film's_change": {"furthest_move": "O by 0.97 Å", "move_over_0.5_Å": "1 O"}, "atoms_within_3.5_Å_xyz": "H 0.00 0.00 0.00; In -0.68 1.68 -0.23; Ga 0.71 0.43 2.19; O -0.09 -1.26 2.19; O 2.20 -0.41 1.48; O 0.35 2.11 1.68; O -2.60 0.87 0.66; O 0.99 2.26 -1.41; Ga 1.33 -2.21 1.24; O -1.69 1.22 -2.05; O -2.32 -1.83 -0.05; In -2.18 -0.91 1.80; O 1.22 -0.56 -2.79; Ga 2.01 0.99 -2.25; In -0.98 -3.06 -1.02; O 2.26 -2.56 -0.38; In -3.20 -0.02 -1.34", "H's_wavenumbers_cm⁻¹": [1477, 681, 664], "highest_filled_Kohn–Sham_level_with_over_8%_on_H,_where_near_or_over_the_valence_edge_eV": {"r²SCAN": -1.14, "HSE06": -1.95, "DD-PBE0": -2.84, "HISS": -2.71, "HSE06, relaxed": -1.98}, "formation_energy_eV": {"r²SCAN": 1.28, "HSE06": 1.12, "DD-PBE0": 0.71, "HISS": 0.73, "HSE06, relaxed": 1.09}, "of_which_the_images'_correction_in_r²SCAN_eV": 0.12, "to_add_for_a_free_energy_eV": {"for its H, against 0.05 bar of H₂": {"100 °C": 0.29, "250 °C": 0.41}}}, {"charge": "−1", "searched_as": "a hydroxyl beside two trapped electrons", "starting_structures": "94, of which 47 gave electrons to the conduction band, 9 trapped their charge elsewhere in the film and 3 went to another place or bonding", "hydrogen_is": "a hydroxyl", "hydrogen": [{"nearest_O_Å": 0.976, "next_O_Å": 2.07, "between_those_O_Å": 3.03, "nearest_O's_metals": "In at 2.24 Å (6 O), In at 2.28 Å (5 O), In at 2.29 Å (6 O)", "Bader_charge_e": 0.59}], "trapped_electrons": {"of_the_highest_filled_level": "In with 3 O has 27% (and gains 0.66 e), In with 5 O has 16% (and gains 0.36 e)", "closest_of_those_metals": "In–In at 2.70 Å, against 3.23 in the perfect film"}, "from_the_chosen_site_Å": 2.94, "film's_change": {"furthest_move": "O by 1.79 Å", "move_over_0.5_Å": "2 O and 2 In", "bonds_broken": "1 In–O", "bonds_made": "1 In–O and 3 Ga–O"}, "atoms_within_3.5_Å_xyz": "H 0.00 0.00 0.00; O -0.54 -0.42 0.69; O 1.39 0.44 -1.47; O -1.31 -0.26 -2.17; In -2.14 -1.38 -0.63; In 0.95 -1.52 2.03; Ga 2.62 0.90 -0.11; O 2.40 -0.17 1.38; In -1.91 0.92 1.86; In -0.01 1.75 -2.49; O -0.41 3.08 -0.58; O -0.34 2.31 2.26; Ga 0.65 3.14 0.93; O -0.14 -2.91 -1.77; O -2.81 1.94 0.22; Ga 2.13 -0.85 -2.56", "H's_wavenumbers_cm⁻¹": [3548, 924, 815], "trapped_electrons'_Kohn–Sham_level_eV": {"r²SCAN": -0.37, "HSE06": -0.94, "DD-PBE0": -1.79, "HISS": -1.47}, "formation_energy_eV": {"r²SCAN": -0.04, "HSE06": -0.12, "DD-PBE0": -0.49, "HISS": -0.24}, "of_which_the_images'_correction_in_r²SCAN_eV": 0.06, "to_add_for_a_free_energy_eV": {"for its H, against 0.05 bar of H₂": {"100 °C": 0.44}}, "relaxed_at_+1,_in_r²SCAN_at_the_lower_cutoff": {"over_the_form_given_at_+1_eV": 1.12, "film's_furthest_atom_from_its_first_place_Å": 1.34}}], "level_(+1/−1)_from_the_conduction_edge_eV": {"r²SCAN": 0.35, "HSE06": 0.21, "DD-PBE0": -0.17, "HISS": -0.03}, "that_level_with_each_form_at_−1_eV": {"searched as H⁻ on metal": {"r²SCAN": 1.01, "HSE06": 0.83, "DD-PBE0": 0.43, "HISS": 0.45, "HSE06, relaxed": 0.81}, "searched as a hydroxyl beside two trapped electrons": {"r²SCAN": 0.35, "HSE06": 0.21, "DD-PBE0": -0.17, "HISS": -0.03}}, "stable_charge_at_the_conduction_edge,_before_any_hop": {"r²SCAN": "+1", "HSE06": "+1", "DD-PBE0": "−1", "HISS": "−1"}, "those_methods_agree_on_it": false, "notes": ["At charge +1, the film doesn't go back once the defect is undone, but in r²SCAN stays 0.08 eV over where it began.", "In the second form at −1, relaxing in HSE06 led to another structure, with a move of 0.5 Å, so that has no value.", "In the second form at −1, the film doesn't go back once the defect is undone, but in r²SCAN stays 0.99 eV over where it began."], "note_on_the_runs": "A run of rough relaxations has up to four, with the time of all and the steps of the longest.", "run_times": ["rough r²SCAN relaxations of a search, in our DFT code, 31 runs (180 to 181 atoms): 69 to 906 s each on 8 vCPUs (AMD EPYC).", "relaxations with a learned potential, and not DFT, 2 runs (181 atoms): 9 s each on one shared H100.", "r²SCAN relaxation and single point, in our DFT code, 5 runs (180 to 181 atoms): 277 to 459 s each on 8 vCPUs (AMD EPYC, Intel Xeon).", "single points in HSE06, DD-PBE0, HISS, with the search for lower states, in our DFT code, 3 runs (180 to 181 atoms): 39 to 55 s each on one H200.", "HSE06 relaxation and single point, in our DFT code, 3 runs (180 to 181 atoms): 21 to 23 s each on one H200.", "r²SCAN force constants by finite differences, in our DFT code, 3 runs (181 atoms): 320 to 821 s each on 8 vCPUs (AMD EPYC, Intel Xeon).", "the molecule H₂ in each method, in our DFT code (2 atoms): 149 s on 8 vCPUs (AMD EPYC).", "rough r²SCAN relaxations of a search, in our DFT code, 26 runs (180 to 181 atoms): 182 to 3,132 s each on 4 vCPUs (AMD EPYC, Intel Xeon).", "single points in HSE06, DD-PBE0, HISS, with the search for lower states, in our DFT code (181 atoms): 82 s on one H100.", "HSE06 relaxation and single point, in our DFT code (181 atoms): 33 s on one H100.", "rough r²SCAN relaxations of a search, in our DFT code (180 atoms): 12 s on one H200.", "r²SCAN relaxation and single point, in our DFT code (180 atoms): 20 s on one H200.", "single points in r²SCAN, HSE06, DD-PBE0, HISS, with the search for lower states, in our DFT code (180 atoms): 140 s on one H200.", "single points in HSE06, with the search for lower states, in our DFT code (180 atoms): 45 s on one H200."]}